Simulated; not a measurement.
{"formula": "Li6NBr2Cl", "space_group": "I4/m", "property": "spin–orbit splittings at the band edges", "method": {"name": "r²SCAN with spin–orbit coupling", "program": "dft", "known_error": "In our tests on 11 semiconductors with no atom heavier than tellurium, r²SCAN's split-off energies were typically 5% under the measured ones (in Carrier and Wei, arXiv:cond-mat/0403409), while its gaps are usually too narrow, and its spin splittings have had only one test against measurement (Sakano et al., arXiv:1205.3005)."}, "notes": ["The bands, and so the gap, were made self-consistent with spin–orbit coupling, with no atom moved.", "The crystal has an inversion, which with time reversal keeps every level twofold, so no band's spins are split.", "Coordinates of k are in the reciprocal axes of the conventional cell.", "The remaining notes are on the crystal's structure and ground state.", "The gap in r²SCAN is typically 20 to 30% too narrow, by our tests."], "values": {"r²SCAN_gap_without_the_coupling_eV": 2.9, "r²SCAN_gap_with_the_coupling_eV": 2.9, "valence_top_at": "zone-boundary point k = (0.5, 0.5, 0)", "conduction_bottom_at": "Γ", "valence_spin_splitting_meV": 0, "valence_spin_splitting_coefficient_α_eV_Å": 0, "conduction_spin_splitting_meV": 0, "conduction_spin_splitting_coefficient_α_eV_Å": 0}, "structure": {"cell": {"a": 6.167, "c": 8.728}, "sites": [["Li", "4e", 0, 0, 0.2178], ["Li", "8h", 0.1407, 0.2763, 0], ["N", "2a", 0, 0, 0], ["Br", "4d", 0, 0.5, 0.25], ["Cl", "2b", 0, 0, 0.5]], "relaxed_in": "r²SCAN", "starting_structure": "a calculated one, made by putting other elements into a structure from the Materials Project or the Crystallography Open Database and relaxing it with the learned potential PET-OMat"}, "ground_state": {"method": "r²SCAN", "program": "dft", "energy_above_hull_meV_per_atom": 27, "magnetic_order": "none"}, "notes_on_the_results": {"notes": ["Without the coupling, neither edge is a threefold level that lies clear of the other bands, so no split-off energy is given."]}, "run_times": {"this_property": ["r²SCAN+SOC single point with band energies (10 atoms, 4×4×4 k-mesh, with a search for the band edges over many further k-points): 7 s on 16 vCPUs (Intel Xeon)."]}}